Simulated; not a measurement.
{"material": "amorphous SiO₂/largely crystalline HfO₂ with an oxide layer of 50% Dy and 50% Zr, at 10.9×10¹⁴ cations/cm²", "family": "thinner and thicker dipole layers between amorphous silica and largely crystalline hafnia", "design": {"dopant": "Dy", "codopant": "Zr", "share": 50, "cations": 12}, "added_cations_1e14_per_cm2": {"Dy": 5.44, "Zr": 5.44}, "method": "Learned potentials made this structure. NEP89 quenched the two films, and PET-MAD relaxed them, and then, with every mass set to 25 u, melted the middle of the stack at 5000 K, held it at 3200 K for 4.5 ps, cooled it to 1400 K in 9 ps and then to 100 K, and relaxed it. r²SCAN in our DFT code at 500 eV (PAW, Γ point, dipole correction) then relaxed it for up to 12 steps, towards 0.12 eV/Å. Atoms tagged 0 stayed where the potentials put them, and those tagged 2 moved as one body. The undoped stacks' and crystalline oxides' values were calculated beforehand in our DFT code, with the same PAW files. A threshold shift is the vacuum step of a blank, which is the same stack with a layer of HfO₂, less this stack's. The learned potential is poor for open 4f shells, so it melted Y in place of Dy, and only the DFT relaxation tells the two apart. There Dy is trivalent, with its 4f electrons held in the core, so their levels are left out of the gap. The blank's layer has as many cations as this one. What HSE06 adds to the blank is taken from a blank with eight. No cell was tested for whether bonds still join the silica to the hafnia.", "check_against_measurements": "At this dose the method failed its check. With La, Al and Y, mean shifts from the blank were 0.37 V off, where predicting no shift gives 0.29, though the three came out in the measured order. From the stack with no layer, which wasn't the check's zero, they were 0.20 V off. The measured values were interpolated or scaled from other doses, and the other elements and quantities are unchecked at this one. Measured with Dy alone, in other stacks: about −0.25 V from a 1 nm cap, of which an unknown share reached the interface (Van Elshocht et al., Journal of Vacuum Science and Technology B 27, 209, 2009). No measured shift was compared for Zr.", "limits": "There is no silicon channel, gate metal or fixed charge, and the layer was put at the interface by hand. The potentials have no explicit long-range electrostatics. PET-MAD's energies favour large dipoles more than r²SCAN's do, so it probably exaggerates differences between layers. The slab's free faces can set its gap. The melt's height is fixed by an assumed volume for each oxide, which the added thickness mostly repeats.", "note": "This is one small glass. Its step scatters from glass to glass by 0.6 to 1.2 V, depending on the layer, so only the mean of many is a prediction. A state's shares are as our DFT code divides it among the atoms, and another division would give other shares.", "caution": "Some of these results are doubtful; see the notes after them.", "zero_of_the_shifts": "The blank only adds HfO₂ to HfO₂, which should shift nothing, yet its vacuum step lies 0.41 ± 0.05 V from that of the stack with no layer, for an unknown cause. So the zero of these shifts is unsure by about that much, and those from the blank were mostly more negative than the measured ones. This layer's mean shift is negative from the blank and positive from the stack with no layer, so the calculation doesn't show which way it moves a threshold.", "threshold_shift_of_all_cells_V": {"mean": -0.297, "standard_error": 0.068, "cells": 128, "mean_from_the_stack_with_no_layer": 0.113}, "r2SCAN": {"vacuum_step_hafnia_less_silica_eV": -1.063, "slab_gap_eV": 4.125, "highest_filled_state_shares": {"O": 0.96, "Si": 0.0, "Hf": 0.01, "Zr": 0.02, "Dy": 0.01}, "lowest_empty_state_shares": {"O": 0.39, "Si": 0.0, "Hf": 0.6, "Zr": 0.0, "Dy": 0.0}, "threshold_shift_V": -0.083, "largest_force_left_eV_per_angstrom": 0.808, "dopants": {"Dy": {"effective_coordination_number": 5.16, "oxygen_bond_angstrom": 2.262, "share_of_its_oxygens_on_Si": 0.16, "share_of_its_oxygens_on_Hf": 0.56}, "Zr": {"effective_coordination_number": 5.25, "oxygen_bond_angstrom": 2.085, "share_of_its_oxygens_on_Si": 0.08, "share_of_its_oxygens_on_Hf": 0.56}}, "Si_O_Si_bridges": 47, "oxygens_on_one_Si": 3, "O_O_bonds": 0}, "structure_from_the_learned_potentials": {"cell_angstrom": [10.5, 10.5, 30.0], "elements": "O Si Si O O Si Si O O Si O O Si O O O O O Si O O O O O O O O O Si O O Si O O O Si Si O O O Si O O O Si O O Si O O Si Si Si O Si O O O O Si O O Si Si Si O Si Si O O O O O O Hf O Hf Hf O O O O Hf Hf O Hf O O O O O O Hf Hf O O Hf Hf O O Hf O O Hf Hf O O O O Hf Hf O O Hf O O Hf O O O O O Hf O O Hf O Hf O Hf O O O O Hf O O O Hf O O O O Hf O O O O O Zr Dy Dy Dy Zr O Zr Dy Dy Dy Zr O O O O Zr O Zr O O O O O O O O O O", "tags": "011101000001011010001111010101010000000011110111101000111001010111011001112211222121221112221211221122122221111211211122121212111222221211221121111111111111111111111111111111111", "positions_angstrom": [[0.079, 10.281, 7.374], [7.684, 3.077, 11.14], [6.808, 5.71, 10.431], [1.183, 3.456, 9.49], [1.404, 2.57, 7.171], [6.509, 3.297, 8.732], [5.028, 10.358, 6.739], [2.867, 2.865, 5.06], [10.083, 4.404, 7.394], [9.795, 4.608, 5.783], [2.537, 8.238, 8.143], [7.808, 2.782, 9.557], [1.362, 2.436, 5.549], [8.922, 8.309, 11.322], [4.758, 0.465, 10.845], [9.0, 10.304, 5.215], [7.459, 7.0, 9.702], [5.268, 10.115, 8.318], [1.043, 3.939, 7.97], [8.203, 4.44, 5.432], [8.801, 9.073, 8.771], [5.718, 6.246, 11.498], [0.96, 2.062, 11.616], [0.708, 8.826, 10.083], [4.459, 1.349, 6.435], [10.225, 10.359, 12.135], [0.972, 0.906, 5.159], [2.426, 3.25, 15.529], [0.024, 10.211, 5.737], [1.976, 4.655, 11.554], [4.045, 9.175, 6.206], [4.886, 2.068, 10.744], [6.815, 3.069, 7.215], [0.403, 8.743, 5.216], [2.076, 5.134, 7.576], [9.358, 0.05, 8.427], [3.682, 5.298, 7.798], [0.218, 3.483, 5.022], [10.279, 6.094, 5.333], [7.656, 1.917, 5.096], [4.657, 7.501, 11.733], [0.456, 7.912, 12.806], [7.784, 4.702, 11.293], [3.422, 2.666, 10.991], [0.621, 7.326, 5.956], [3.671, 5.415, 9.454], [4.559, 1.95, 13.762], [5.358, 9.799, 9.906], [6.908, 9.626, 10.342], [2.228, 7.192, 5.745], [10.462, 8.762, 11.562], [4.264, 2.882, 5.906], [7.805, 0.562, 5.96], [8.265, 0.832, 7.506], [10.09, 1.276, 11.284], [5.246, 2.413, 9.199], [6.264, 4.846, 9.162], [6.435, 10.212, 5.956], [4.238, 3.925, 7.164], [2.548, 5.848, 10.592], [4.31, 6.599, 7.044], [1.285, 6.443, 9.769], [3.308, 7.849, 6.754], [1.902, 3.17, 10.918], [1.135, 7.78, 8.853], [9.827, 0.871, 9.739], [7.058, 3.302, 5.644], [7.993, 8.478, 10.024], [4.666, 8.433, 10.388], [5.545, 3.432, 5.027], [0.199, 7.421, 7.54], [8.886, 2.24, 11.84], [9.661, 7.454, 21.372], [3.851, 5.456, 15.008], [4.199, 3.801, 23.452], [0.317, 3.803, 24.926], [8.551, 0.655, 19.311], [3.185, 0.225, 19.31], [5.614, 5.556, 22.969], [3.085, 5.55, 23.164], [2.759, 0.299, 24.975], [7.074, 10.495, 20.666], [6.863, 2.05, 24.552], [3.029, 7.589, 19.36], [8.336, 5.551, 23.164], [6.864, 9.049, 24.553], [0.11, 10.359, 16.133], [5.01, 8.07, 13.177], [3.537, 5.566, 19.737], [8.008, 7.299, 24.976], [5.568, 3.804, 24.924], [5.612, 2.053, 22.967], [3.05, 8.834, 16.134], [1.614, 9.048, 24.554], [6.602, 7.136, 20.073], [9.56, 3.743, 21.4], [1.613, 5.549, 24.555], [4.2, 7.301, 23.454], [7.859, 1.253, 14.317], [9.993, 9.711, 19.056], [1.613, 2.05, 24.552], [0.318, 0.303, 24.926], [6.229, 4.748, 19.234], [9.451, 3.8, 23.452], [9.45, 7.302, 23.453], [0.317, 7.305, 24.928], [0.363, 2.054, 22.969], [1.576, 4.198, 18.081], [2.25, 1.638, 20.373], [6.078, 3.079, 17.914], [5.239, 5.581, 20.762], [3.086, 9.05, 23.164], [3.334, 6.96, 17.48], [0.264, 9.015, 20.766], [8.009, 0.299, 24.975], [1.587, 3.964, 20.668], [7.529, 6.07, 18.345], [2.314, 9.314, 17.916], [2.758, 7.297, 24.977], [3.085, 2.052, 23.163], [4.64, 9.095, 19.189], [8.335, 9.051, 23.164], [5.796, 1.787, 20.88], [2.759, 3.8, 24.978], [2.228, 9.33, 20.486], [9.449, 0.301, 23.451], [4.525, 0.23, 21.262], [0.389, 2.316, 20.887], [8.411, 7.852, 17.953], [4.199, 0.301, 23.452], [5.567, 0.305, 24.925], [0.364, 5.555, 22.97], [8.336, 2.052, 23.162], [5.567, 7.304, 24.928], [5.794, 8.91, 20.809], [0.364, 9.054, 22.968], [7.201, 2.287, 19.513], [9.828, 0.408, 21.257], [6.864, 5.549, 24.554], [5.614, 9.054, 22.97], [4.656, 3.623, 21.224], [4.307, 7.42, 21.298], [8.009, 3.799, 24.977], [3.012, 3.421, 19.293], [0.368, 5.482, 16.289], [7.312, 9.207, 15.012], [5.803, 2.104, 16.166], [9.949, 2.221, 19.025], [7.526, 0.041, 17.748], [10.484, 6.578, 14.44], [0.095, 5.586, 20.667], [10.495, 8.406, 17.35], [8.164, 3.395, 14.89], [6.911, 8.814, 16.874], [6.227, 4.392, 14.522], [1.527, 1.487, 16.154], [5.724, 6.465, 14.657], [9.258, 10.072, 14.492], [5.808, 0.452, 14.624], [4.473, 3.355, 15.059], [9.199, 5.175, 14.078], [2.437, 1.579, 17.9], [3.166, 6.872, 11.656], [1.029, 7.324, 19.447], [10.075, 3.909, 17.585], [9.524, 7.955, 15.363], [2.456, 5.385, 16.485], [5.002, 9.156, 16.114], [6.18, 2.614, 11.607], [6.431, 6.738, 16.742], [10.144, 2.654, 16.048], [4.673, 1.888, 19.174], [4.267, 3.949, 17.492], [7.819, 4.075, 17.13], [9.32, 5.349, 18.882], [2.73, 0.109, 15.313], [1.799, 7.394, 15.47]]}, "structure_after_r2SCAN": {"cell_angstrom": [10.5, 10.5, 30.0], "elements": "O Si Si O O Si Si O O Si O O Si O O O O O Si O O O O O O O O O Si O O Si O O O Si Si O O O Si O O O Si O O Si O O Si Si Si O Si O O O O Si O O Si Si Si O Si Si O O O O O O Hf O Hf Hf O O O O Hf Hf O Hf O O O O O O Hf Hf O O Hf Hf O O Hf O O Hf Hf O O O O Hf Hf O O Hf O O Hf O O O O O Hf O O Hf O Hf O Hf O O O O Hf O O O Hf O O O O Hf O O O O O Zr Dy Dy Dy Zr O Zr Dy Dy Dy Zr O O O O Zr O Zr O O O O O O O O O O", "tags": "011101000001011010001111010101010000000011110111101000111001010111011001112211222121221112221211221122122221111211211122121212111222221211221121111111111111111111111111111111111", "positions_angstrom": [[0.079, 10.281, 7.374], [7.913, 3.284, 10.999], [6.803, 5.778, 10.342], [1.22, 3.5, 9.498], [1.404, 2.57, 7.171], [6.539, 3.264, 8.769], [5.028, 10.358, 6.739], [2.867, 2.865, 5.06], [10.083, 4.404, 7.394], [9.795, 4.608, 5.783], [2.537, 8.238, 8.143], [7.997, 2.947, 9.435], [1.362, 2.436, 5.549], [8.954, 8.327, 11.226], [4.751, 0.466, 10.867], [9.0, 10.304, 5.215], [7.352, 7.092, 9.586], [5.268, 10.115, 8.318], [1.043, 3.939, 7.97], [8.203, 4.44, 5.432], [8.759, 9.096, 8.736], [5.812, 6.342, 11.534], [1.117, 2.027, 11.555], [0.701, 8.922, 9.896], [4.459, 1.349, 6.435], [10.339, 10.375, 11.96], [0.972, 0.906, 5.159], [2.944, 3.053, 14.753], [0.024, 10.211, 5.737], [1.93, 4.707, 11.561], [4.045, 9.175, 6.206], [5.021, 2.082, 11.083], [6.815, 3.069, 7.215], [0.403, 8.743, 5.216], [2.076, 5.134, 7.576], [9.358, 0.05, 8.427], [3.682, 5.298, 7.798], [0.218, 3.483, 5.022], [10.279, 6.094, 5.333], [7.656, 1.917, 5.096], [4.641, 7.526, 11.718], [0.57, 7.959, 12.557], [7.938, 4.917, 11.139], [3.544, 2.837, 10.976], [0.621, 7.326, 5.956], [3.662, 5.455, 9.452], [4.988, 1.824, 12.937], [5.343, 9.847, 9.91], [6.895, 9.66, 10.388], [2.228, 7.192, 5.745], [10.509, 8.815, 11.358], [4.264, 2.882, 5.906], [7.805, 0.562, 5.96], [8.265, 0.832, 7.506], [10.207, 1.33, 11.2], [5.406, 2.332, 9.397], [6.213, 4.839, 9.161], [6.435, 10.212, 5.956], [4.238, 3.925, 7.164], [2.539, 5.872, 10.578], [4.31, 6.599, 7.044], [1.27, 6.496, 9.792], [3.308, 7.849, 6.754], [2.006, 3.211, 10.905], [1.143, 7.78, 8.807], [9.853, 0.932, 9.679], [7.058, 3.302, 5.644], [7.951, 8.516, 9.982], [4.672, 8.452, 10.384], [5.545, 3.432, 5.027], [0.199, 7.421, 7.54], [9.113, 2.439, 11.733], [10.357, 7.2, 20.584], [4.457, 5.228, 14.284], [4.853, 3.552, 22.659], [0.971, 3.555, 24.134], [9.164, 0.38, 18.517], [3.801, -0.042, 18.318], [6.268, 5.307, 22.176], [3.739, 5.302, 22.371], [3.413, 0.051, 24.182], [7.703, 10.222, 19.859], [7.517, 1.801, 23.76], [3.655, 7.352, 18.465], [8.99, 5.302, 22.371], [7.518, 8.801, 23.76], [0.627, 10.021, 15.517], [4.935, 8.126, 13.187], [4.123, 5.331, 18.946], [8.662, 7.051, 24.183], [6.222, 3.555, 24.131], [6.266, 1.805, 22.174], [3.587, 8.54, 15.134], [2.268, 8.8, 23.761], [7.246, 6.816, 19.459], [10.216, 3.497, 20.594], [2.267, 5.301, 23.762], [4.854, 7.052, 22.66], [8.176, 0.792, 13.716], [10.627, 9.468, 18.332], [2.267, 1.801, 23.759], [0.972, 0.055, 24.133], [6.781, 4.504, 18.453], [10.105, 3.552, 22.659], [10.104, 7.054, 22.66], [0.971, 7.057, 24.136], [1.017, 1.806, 22.176], [2.139, 3.943, 17.374], [2.832, 1.369, 19.39], [6.671, 2.853, 17.162], [5.817, 5.33, 20.001], [3.74, 8.801, 22.371], [3.968, 6.678, 16.618], [0.956, 8.781, 20.001], [8.663, 0.051, 24.182], [2.266, 3.677, 19.988], [8.15, 5.899, 17.737], [2.922, 8.962, 17.043], [3.412, 7.049, 24.184], [3.739, 1.804, 22.37], [5.396, 8.809, 18.325], [8.989, 8.803, 22.371], [6.378, 1.511, 20.077], [3.413, 3.551, 24.185], [2.904, 9.106, 19.591], [10.103, 0.053, 22.658], [5.17, -0.055, 20.469], [1.032, 2.044, 20.098], [8.818, 7.749, 17.449], [4.853, 0.053, 22.658], [6.221, 0.056, 24.132], [1.018, 5.307, 22.177], [8.99, 1.803, 22.37], [6.221, 7.055, 24.135], [6.424, 8.653, 20.056], [1.018, 8.805, 22.175], [7.787, 2.013, 18.726], [10.487, 0.157, 20.497], [7.518, 5.301, 23.761], [6.268, 8.805, 22.176], [5.264, 3.363, 20.44], [4.921, 7.188, 20.504], [8.663, 3.551, 24.184], [3.616, 3.222, 18.537], [0.877, 5.079, 15.547], [7.519, 8.72, 14.499], [6.292, 1.838, 15.41], [10.538, 1.955, 18.262], [8.172, -0.171, 16.903], [10.835, 6.235, 13.871], [0.788, 5.324, 19.865], [11.067, 8.088, 16.726], [8.636, 2.942, 14.247], [7.149, 8.618, 16.447], [6.795, 4.157, 14.049], [1.992, 1.153, 15.268], [6.41, 6.222, 14.11], [9.532, 9.619, 14.133], [6.152, 0.101, 13.971], [4.99, 3.185, 14.427], [9.549, 4.857, 13.507], [3.019, 1.202, 16.902], [3.176, 6.871, 11.65], [1.673, 7.076, 18.645], [10.604, 3.592, 16.84], [9.872, 7.502, 14.953], [2.965, 5.125, 15.704], [5.35, 9.327, 15.687], [6.47, 2.822, 11.522], [6.92, 6.508, 16.208], [10.655, 2.318, 15.275], [5.259, 1.653, 18.358], [4.823, 3.697, 16.685], [8.444, 3.711, 16.431], [9.967, 5.146, 18.092], [3.117, -0.249, 14.348], [2.221, 7.033, 14.771]]}, "notes_on_the_results": {"known_limit": "Where our DFT code holds a lanthanide's 4f shell in the core, it uses pslibrary's PAW files with an added f projector. That projector was set by agreement with VASP, so a repeat in VASP isn't wholly independent. "}, "run_times": ["melt and quench of 2 cells with the learned potential PET-MAD, 64 runs (177 atoms): 2,281 to 5,021 s each on 4 vCPUs (AMD EPYC, Intel Xeon).", "r²SCAN relaxation in our DFT code, 128 runs (177 atoms): 111 to 1,542 s each on 16 vCPUs (AMD EPYC, Intel Xeon).", "HSE06 single point in our DFT code, 4 runs (177 atoms): 526 to 774 s each on 16 vCPUs (AMD EPYC)."]}